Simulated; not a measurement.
{"formula": "Cs2ZrO3", "space_group": "Cmcm", "property": "Seebeck coefficient against doping and temperature", "of": {"carriers": "holes"}, "method": {"name": "Boltzmann equation at a constant relaxation time, on r²SCAN's bands with spin–orbit coupling", "program": "The DFT code and BoltzTraP2 26.3.1", "known_error": "In our only tests with gaps over 1 eV in r²SCAN, on three oxides and TiCoSb, whose gaps reach 2.2 eV, it fell short of all 14 measured coefficients, typically by a third."}, "notes": ["BoltzTraP2 interpolated the bands from 164 k-points that symmetry leaves distinct, and misses further points near the edges by about 2 meV.", "Each mass is that of one parabolic band with as many holes and the same conductivity or Seebeck coefficient.", "The values without an axis are for grains of all orientations side by side.", "While one sign of carrier conducts, the coefficient depends on how the relaxation time changes with energy, and not on its length. The second set of values has scattering in proportion to the density of states, which in doped crystals missed measurements by more, nearly always falling short, and sometimes had the wrong sign.", "Doping only moves the Fermi level in the static crystal's bands, which is crude at 10²¹ per cm³. Phonon drag and polarons are left out, and whether the crystal can be so doped or so heated isn't calculated.", "The remaining notes are on the crystal's structure and ground state.", "The gap in r²SCAN is typically 20 to 30% too narrow, by our tests."], "caution": "Some of these results are doubtful; see the notes after them.", "values": {"net_doping_per_cm3": [1e+18, 1e+19, 1e+20, 1e+21], "seebeck_coefficient_microvolt_per_K": {"300 K": [759, 561, 365, 182], "600 K": [838, 640, 442, 246], "900 K": [870, 672, 473, 275]}, "seebeck_coefficient_with_scattering_by_density_of_states_microvolt_per_K": {"300 K": [645, 448, 255, 106], "600 K": [787, 589, 392, 210], "900 K": [843, 645, 447, 254]}, "seebeck_coefficient_by_axis_microvolt_per_K": {"a": {"300 K": [751, 553, 355, 159], "600 K": [808, 610, 411, 213], "900 K": [843, 644, 446, 248]}, "b": {"300 K": [750, 551, 355, 166], "600 K": [816, 618, 420, 222], "900 K": [858, 659, 461, 264]}, "c": {"300 K": [765, 567, 372, 194], "600 K": [851, 653, 455, 259], "900 K": [878, 679, 481, 282]}}, "conductivity_over_relaxation_time_1e18_per_ohm_m_s": {"300 K": [0.0057, 0.057, 0.56, 4.8], "600 K": [0.0039, 0.039, 0.39, 3.7], "900 K": [0.0032, 0.032, 0.32, 3.1]}, "conductivity_over_relaxation_time_by_axis_1e18_per_ohm_m_s": {"a": {"300 K": [0.0022, 0.022, 0.21, 1.8], "600 K": [0.0012, 0.012, 0.12, 1.1], "900 K": [0.00089, 0.0089, 0.088, 0.83]}, "b": {"300 K": [0.0047, 0.047, 0.46, 4.0], "600 K": [0.0028, 0.028, 0.28, 2.6], "900 K": [0.0021, 0.021, 0.21, 2.0]}, "c": {"300 K": [0.01, 0.1, 0.99, 8.7], "600 K": [0.0076, 0.076, 0.76, 7.3], "900 K": [0.0066, 0.066, 0.66, 6.4]}}, "fermi_level_below_the_valence_band_top_eV": {"300 K": [-0.16, -0.1, -0.04, 0.03], "600 K": [-0.39, -0.27, -0.15, -0.02], "900 K": [-0.63, -0.45, -0.27, -0.09]}, "conductivity_mass_in_electron_masses": {"300 K": [5.0, 5.0, 5.1, 5.8], "600 K": [7.2, 7.2, 7.3, 7.7], "900 K": [8.8, 8.8, 8.9, 9.1]}, "seebeck_mass_in_electron_masses": {"300 K": [7.8, 7.8, 7.9, 8.2], "600 K": [7.2, 7.2, 7.2, 7.1], "900 K": [6.2, 6.2, 6.1, 6.0]}, "highest_power_factor_over_relaxation_time_1e10_W_per_m_K2_s": {"300 K": 16, "600 K": 22, "900 K": 23}, "doping_at_that_power_factor_per_cm3": {"300 K": 1e+21, "600 K": 1e+21, "900 K": 1e+21}, "seebeck_coefficient_at_that_power_factor_microvolt_per_K": {"300 K": 182, "600 K": 246, "900 K": 275}, "gap_of_these_bands_eV": 4.43}, "structure": {"cell": {"a": 11.35, "b": 7.73, "c": 5.954}, "sites": [["Cs", "8g", 0.1632, 0.1459, 0.25], ["Zr", "4c", 0, 0.5833, 0.25], ["O", "4c", 0, 0.8313, 0.25], ["O", "8e", 0.3824, 0, 0]], "relaxed_in": "r²SCAN", "starting_structure": "a calculated one from the Materials Project"}, "ground_state": {"method": "r²SCAN", "program": "dft", "energy_above_hull_meV_per_atom": 0, "magnetic_order": "none"}, "notes_on_the_results": {"notes": ["The bands have a gap of 4.43 eV, against a gap of 4.44 eV without spin–orbit coupling.", "Within 0.3 eV of their top, the valence bands have maxima at the zone-boundary point k = (1, 0, 0) (one valley), at a point near k = (0, 0, 0.4) (2 valleys, 0.04 eV lower), at the zone-boundary point k = (0, 0, 0.5) (one valley, 0.06 eV lower), at a point near k = (1, 0, 0.1) (2 valleys, 0.09 eV lower) and further off at other points. Here k is in the reciprocal axes of the conventional cell. Valleys with a barrier of under 15 meV between them count as one.", "The highest power factor is sought among the dopings of 10¹⁷ to 10²¹ per cm³ that give the coefficient the carriers' own sign, and leave the Fermi level within 0.5 eV of the gap. At 300, 600 and 900 K it is still rising at one of those limits."]}, "run_times": {"this_property": ["r²SCAN+SOC single point with band energies, 3 runs (12 atoms, 36 k-points): from 13 s (bands at 36 k-points) to 38 s (bands at 134 k-points) on 16 vCPUs (AMD EPYC), summing to 65 s.", "BoltzTraP2, band interpolation and Boltzmann transport (12 atoms, 15 bands, 164 irreducible k-points): 4 s on 4 vCPUs (AMD EPYC).", "BoltzTraP2, band interpolation and search for valleys (12 atoms, 15 bands, 164 irreducible k-points): 2 s on 4 vCPUs (AMD EPYC).", "Together these used 18 vCPU-minutes."]}}